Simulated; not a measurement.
{"formula": "SrTiN2", "space_group": "P4/nmm", "property": "effective masses", "method": {"name": "r²SCAN without spin–orbit coupling or phonons, as the bare bands' conductivity masses, averaged over each edge's carriers at 300 K", "program": "The DFT code and BoltzTraP2 26.3.1", "known_error": "In our tests against HSE06 with spin–orbit coupling, r²SCAN's mean masses were 8% off for the electrons of 12 semiconductors and 13% off for the holes of nine, which were mostly too light."}, "notes": ["A carrier's mass is the harmonic mean over directions.", "The distance to the next band is the least at one k-point, among the states within 0.1 eV of the edge.", "Values are capped at 50 mₑ. A heavier mass is only rough, and the interpolation's noise can make it far too light.", "The remaining notes are on the crystal's structure and ground state.", "The gap in r²SCAN is typically 20 to 30% too narrow, by our tests."], "structure": {"origin_choice": 2, "cell": {"a": 3.879, "c": 7.706}, "sites": [["Sr", "2c", 0.25, 0.25, 0.3382], ["Ti", "2c", 0.25, 0.25, 0.9132], ["N", "2a", 0.75, 0.25, 0], ["N", "2c", 0.25, 0.25, 0.6765]], "relaxed_in": "r²SCAN", "starting_structure": "a calculated one from the Materials Project"}, "values": {"electron_mass_mₑ": 0.34, "electron_masses_by_direction_mₑ": {"in the ab plane": 0.22, "along c": "over 50"}, "electron_density_of_states_mass_mₑ": 1.1, "effective_density_of_conduction_states_at_300_K_per_cm3": 2.8e+19, "conduction_bottom_at": "Γ", "distance_to_the_next_conduction_band_eV": 1.65, "hole_mass_mₑ": 0.6, "hole_masses_by_direction_mₑ": {"in the ab plane": 0.43, "along c": 2.6}, "hole_density_of_states_mass_mₑ": 1.7, "effective_density_of_valence_states_at_300_K_per_cm3": 5.8e+19, "valence_top_at": "Γ", "distance_to_the_next_valence_band_eV": 0.0}, "ground_state": {"method": "r²SCAN", "program": "dft", "energy_above_hull_meV_per_atom": 0, "magnetic_order": "none"}, "notes_on_the_results": {"notes": ["Electrons, whose edge lies at Γ: 0.22 mₑ in the ab plane and 4700 along c, with a harmonic mean of 0.34. Their density-of-states mass, with all bands and valleys, is 1.09 mₑ. At the edge's own wavevector, the next band lies 1.71 eV higher. Among the states within 0.1 eV of the edge, that vertical distance falls to about 1.65 eV.", "Two bands meet at the valence top."]}, "run_times": {"this_property": ["r²SCAN single point with band energies, 5 runs (8 atoms, 72 k-points): from 4 s (bands at 1 k-point) to 20 s (bands at 249 k-points) on 4 vCPUs (Intel Xeon), summing to 61 s.", "r²SCAN single point with band energies, 2 runs (8 atoms, 72 k-points, bands at 320 k-points): 6 to 8 s each on 16 vCPUs.", "BoltzTraP2, band interpolation and Boltzmann transport (8 atoms, 3 bands, 726 irreducible k-points): 27 s on 4 vCPUs (AMD EPYC).", "Together these used 9.6 vCPU-minutes."]}}